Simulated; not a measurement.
{"formula": "CsK2MgBr5", "space_group": "Immm", "property": "effective masses", "method": {"name": "r²SCAN+rVV10 without spin–orbit coupling or phonons, as the bare bands' conductivity masses, averaged over each edge's carriers at 300 K", "program": "The DFT code and BoltzTraP2 26.3.1", "known_error": "In our tests against HSE06 with spin–orbit coupling, r²SCAN's mean masses were 8% off for the electrons of 12 semiconductors and 13% off for the holes of nine, which were mostly too light."}, "notes": ["A carrier's mass is the harmonic mean over directions.", "The distance to the next band is the least at one k-point, among the states within 0.1 eV of the edge.", "Values are capped at 50 mₑ. A heavier mass is only rough, and the interpolation's noise can make it far too light.", "Coordinates of k are in the reciprocal axes of the conventional cell.", "The remaining notes are on the crystal's structure and ground state.", "The gap of a halide in r²SCAN+rVV10 is typically 25 to 35% too narrow, by our tests."], "caution": "Some of these results are doubtful; see the notes after them.", "values": {"electron_mass_mₑ": 0.38, "electron_masses_by_direction_mₑ": {"along a": 0.36, "along c": 0.37, "along b": 0.41}, "electron_density_of_states_mass_mₑ": 0.37, "effective_density_of_conduction_states_at_300_K_per_cm3": 5.7e+18, "conduction_bottom_at": "Γ", "distance_to_the_next_conduction_band_eV": 1.35, "hole_mass_mₑ": 2.0, "hole_masses_by_direction_mₑ": {"along b": 0.68, "along c": 23, "along a": "over 50"}, "hole_density_of_states_mass_mₑ": 7.4, "effective_density_of_valence_states_at_300_K_per_cm3": 5.1e+20, "valence_top_at": "near k = (0.16, 0, 1)", "distance_to_the_next_valence_band_eV": 0.06}, "structure": {"cell": {"a": 5.181, "b": 7.764, "c": 15.295}, "sites": [["Cs", "2a", 0, 0, 0], ["K", "4j", 0.5, 0, 0.2918], ["Mg", "2c", 0.5, 0.5, 0], ["Br", "2d", 0.5, 0, 0.5], ["Br", "8l", 0, 0.2406, 0.3727]], "relaxed_in": "r²SCAN+rVV10", "starting_structure": "a calculated one from the Alexandria database"}, "ground_state": {"method": "r²SCAN+rVV10", "program": "dft", "energy_above_hull_meV_per_atom": 28, "magnetic_order": "none"}, "notes_on_the_results": {"notes": ["Holes, whose edge lies at a point near k = (0.16, 0, 1): 0.68 mₑ along b, 23.3 along c and 110 along a, with a harmonic mean of 1.98. Their density-of-states mass, with all bands and valleys, is 7.44 mₑ. At the edge's own wavevector, the next band lies 0.11 eV lower. Among the states within 0.1 eV of the edge, that vertical distance falls to about 0.06 eV.", "HSE06 puts the valence top at zone-boundary point k = (0, 0, 1), so the holes' masses may differ from these."]}, "run_times": {"this_property": ["r²SCAN+rVV10 single point with band energies, 2 runs (9 atoms, 45 k-points): 5 s (bands at 1 k-point) and 12 s (bands at 34 k-points) on 4 vCPUs (Intel Xeon).", "r²SCAN+rVV10 single point with band energies, 5 runs (9 atoms, 45 k-points): from 8 s (bands at 209 k-points) to 14 s (bands at 320 k-points) on 16 vCPUs (Intel Xeon), summing to 49 s.", "BoltzTraP2, band interpolation and Boltzmann transport (9 atoms, 5 bands, 514 irreducible k-points): 10 s on 4 vCPUs (Intel Xeon).", "Together these used 15 vCPU-minutes."]}}